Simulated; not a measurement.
{"formula": "Cs2NbSeS2", "space_group": "C2/m", "property": "relaxed structure and formation energy", "method": {"name": "r²SCAN+rVV10", "program": "dft"}, "notes": ["A learned potential took the relaxation's first steps, and DFT finished it. No distortion of lower symmetry was looked for, except any that an order of spins or orbitals brings, so the crystal may be unstable against one.", "The hull is built from a list of measured and predicted phases of these elements, in the same method. Most of those were relaxed by a learned potential and then loosely by DFT, which in a few left the potential's cell as it was.", "In our tests the cohesive energies of 22 transition metals missed by 0.4 eV per atom on average, and a compound carries its elements' errors in proportion.", "A label such as Cs1 counts that element's sites, in the structure's order.", "The formation energy is relative to bcc Cs, bcc Nb, trigonal Se and orthorhombic S₈.", "Our list of phases has no other structure of this formula, so none was compared.", "The gap in r²SCAN+rVV10 is typically 20 to 30% too narrow, by our tests."], "structure": {"cell": {"a": 14.161, "b": 7.38, "c": 10.25, "beta": 126.03}, "sites": [["Cs", "4i", 0.0755, 0, 0.3536], ["Cs", "4i", 0.2825, 0, 0.1734], ["Nb", "4i", 0.3941, 0, 0.8351], ["Se", "4i", 0.3963, 0, 0.6019], ["S", "4g", 0, 0.2458, 0], ["S", "4i", 0.2124, 0, 0.7774]], "relaxed_in": "r²SCAN+rVV10", "before_relaxation": {"source": "a calculated one from the Open Quantum Materials Database", "space_group": "C2/m", "cell": {"a": 14.519, "b": 7.493, "c": 10.486, "beta": 126.78}, "sites": [["Cs", "4i", 0.0748, 0, 0.3525], ["Cs", "4i", 0.2919, 0, 0.1801], ["Nb", "4i", 0.3925, 0, 0.8364], ["Se", "4i", 0.3911, 0, 0.6035], ["S", "4g", 0, 0.2491, 0], ["S", "4i", 0.2135, 0, 0.78]]}}, "values": {"formation_energy_eV_per_atom": -1.421, "energy_above_hull_meV_per_atom": 32, "cohesive_energy_eV_per_atom": 4.28, "band_gap_eV": 1.11, "gap_is_direct": false, "least_direct_gap_eV": 1.35, "density_g_per_cm3": 3.85, "volume_Å3_per_atom": 36.1, "magnetic_order": "none", "dimensions_of_bonding": 3, "is_polar": false, "nearest_neighbours_Å": {"Nb–S": 2.28, "Nb–Se": 2.41, "Cs–S": 3.46}, "neighbours": {"Cs1": "4 S (1 at 3.46, 1 at 3.57 and 2 at 3.61 Å) and 3 Se (1 at 3.68 and 2 at 3.71 Å)", "Cs2": "5 S (1 at 3.57, 2 at 3.72 and 2 at 3.75 Å) and 2 Se at 3.68 and 3.70 Å", "Nb": "3 S (1 at 2.28 and 2 at 2.38 Å), 1 Se at 2.41 Å and 1 Nb at 2.91 Å [NbS₃Se tetrahedron, angles 104 to 114°]", "Se": "1 Nb at 2.41 Å and 5 Cs (2 at 3.68, 1 at 3.70 and 2 at 3.71 Å)", "S1": "2 Nb at 2.38 Å (76° apart) and 4 Cs (2 at 3.61 and 2 at 3.75 Å)", "S2": "1 Nb at 2.28 Å and 5 Cs (1 at 3.46, 2 at 3.57 and 2 at 3.72 Å)"}, "lowest_mixture_of_other_formulas": [{"formula": "Cs3NbS4", "space_group": "Pnma", "share_of_atoms": 0.489, "formation_energy_eV_per_atom": -1.522, "structure_is_from": "Alexandria"}, {"formula": "Cs3NbSe4", "space_group": "Pnma", "share_of_atoms": 0.311, "formation_energy_eV_per_atom": -1.396}, {"formula": "CsNb6S8", "space_group": "P-3", "share_of_atoms": 0.167, "formation_energy_eV_per_atom": -1.385, "structure_is_from": "the Materials Project"}, {"formula": "Cs2Se", "space_group": "Pnma", "share_of_atoms": 0.033, "formation_energy_eV_per_atom": -1.319, "structure_is_from": "the Materials Project"}], "energy_above_that_mixture_meV_per_atom": 32}, "notes_on_the_results": {"notes": ["Through its 1 Se and 3 S, Nb shares an edge with 1 Nb. That count leaves out Cs.", "The relaxed crystal is itself among the listed phases, one from OQMD.", "No moments survive from a start with parallel spins.", "The band gap is indirect, from the zone-boundary point k = (0.5, 0.5, −0.5) to Γ. The least direct gap lies at a point near k = (0, 0.39, 0). Here k is in the reciprocal axes of the conventional cell."], "on_the_method": {"known_error": "On compounds with a large volume per atom in our tests, it missed measured formation enthalpies by 0.06 eV per atom and volumes by 1.7% on average. Its competing phases and elements may have used any of our builds. Put on one zero, their energies agreed within 0.13 meV per atom in nine of ten, but about one magnetic run in fifty ended in another state."}}, "run_times": {"relaxation_and_ground_state": ["The learned potential PET-MAD, first guess at the structure, which DFT may not use (12 atoms): 16 s on 4 vCPUs (AMD EPYC).", "r²SCAN+rVV10 single point (12 atoms, 24 k-points, spin-polarised): 26 s on 4 vCPUs (Intel Xeon).", "r²SCAN+rVV10 relaxation, 2 runs (12 atoms): 16 s (24 k-points, 8 steps) and 18 s (100 k-points, 2 steps) on 16 vCPUs (Intel Xeon).", "r²SCAN+rVV10 single point with band energies, 2 runs (12 atoms, 3×3×3 k-mesh): 14 s (bands at 66 k-points) and 15 s (bands at 35 k-points) on 16 vCPUs (Intel Xeon).", "r²SCAN+rVV10 single point with band energies (12 atoms, 3×3×3 k-mesh, bands at 15 k-points): 34 s on 4 vCPUs (Intel Xeon).", "Together these used 22 vCPU-minutes."]}}